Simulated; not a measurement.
{"formula": "Sc3ZrAu4", "space_group": "R-3m", "property": "plasma frequency and Fermi velocity", "method": {"name": "r²SCAN", "program": "The DFT code and BoltzTraP2 26.3.1", "known_error": "In our tests on 28 metals, its plasma frequencies missed the measured ones by 13% in the median and were mostly too high, most of all in the magnets Fe and FeSn, at 1.7 and 2.6 times the measured."}, "notes": ["BoltzTraP2 interpolated the bands from 1030 irreducible k-points. The sums over the Fermi surface are at 300 K, without spin–orbit coupling. The plasma frequency is Drude's, unscreened. All electrons are taken to have one mean free path λ, which isn't calculated. Correlations that make electrons heavier are left out."], "caution": "The crystal's structure or ground state is in some doubt; see the notes after the results.", "values": {"plasma_frequency_eV": 4.3, "rms_fermi_velocity_1e5_m_per_s": 3.96, "resistivity_times_mean_free_path_1e-16_ohm_m2": 11.6, "lowest_plasma_frequency_eV": 4.2, "highest_plasma_frequency_eV": 4.49, "resistivity_times_mean_free_path_along_best_axis_1e-16_ohm_m2": 10.6, "resistivity_times_mean_free_path_along_worst_axis_1e-16_ohm_m2": 12.3}, "structure": {"cell": {"a": 4.789, "c": 23.61}, "sites": [["Sc", "3a", 0, 0, 0], ["Sc", "6c", 0, 0, 0.2512], ["Zr", "3b", 0, 0, 0.5], ["Au", "6c", 0, 0, 0.1238], ["Au", "6c", 0, 0, 0.3746]], "relaxed_in": "r²SCAN", "starting_structure": "a calculated one from the Alexandria database"}, "ground_state": {"method": "r²SCAN", "program": "dft", "energy_above_hull_meV_per_atom": 41, "magnetic_order": "none"}, "notes_on_the_results": {"notes": ["The plasma frequency is 4.20 eV in the ab plane and 4.49 along c, with a root mean square of 4.30. On their own k-mesh, these sums have 0.88 states per eV and atom at the Fermi level.", "The resistivity times λ is 12.3 × 10⁻¹⁶ Ω m² in the ab plane and 10.6 along c, with a harmonic mean of 11.6.", "The remaining notes are on the crystal's structure and ground state.", "Another structure of this formula, one from our own calculations in space group Cm, lies 41 meV per atom below the crystal."]}, "run_times": {"this_property": ["r²SCAN single point with band energies, 2 runs (8 atoms, 256 k-points): 15 s (bands at 58 k-points) and 24 s (bands at 144 k-points) on 4 vCPUs (AMD EPYC).", "r²SCAN single point with band energies, 5 runs (8 atoms, 256 k-points): from 12 s (bands at 320 k-points) to 19 s (bands at 1,030 k-points) on 16 vCPUs (AMD EPYC), summing to 70 s.", "BoltzTraP2, band interpolation and Boltzmann transport, 4 runs (8 atoms, 7 bands): from 6 s (58 irreducible k-points) to 15 s (1,030 irreducible k-points) on 4 vCPUs (AMD EPYC), summing to 37 s.", "Together these used 24 vCPU-minutes."]}}